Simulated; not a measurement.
{"formula": "ZnTi2(PO4)3", "space_group": "R-3c", "property": "electric field gradients and quadrupole couplings", "method": {"name": "r²SCAN+U (U = 1.4 eV on Ti)", "program": "dft", "known_error": "In our tests on 74 crystals, none a known magnet or with a U, 83 quadrupole couplings lay typically 10% from the measured ones, but small ones can be far off, and in four salts with nearly degenerate d orbitals Fe's Mössbauer splittings were mostly 1.6 to 3 times too large."}, "notes": ["The gradients are for atoms at rest. Vzz is the tensor's principal value of largest size. A coupling is the size of eQVzz/h, for the isotope's tabulated quadrupole moment Q (Stone, IAEA, INDC(NDS)-0833, 2021). A site's number counts its element's sites in the structure's order.", "The gradients are those of the magnetic state, whose order, uneven filling of the orbitals or slight distortion can give a site a gradient or an asymmetry that the structure's symmetry forbids. Where it makes a site's atoms differ, the largest is given. An NQR line leaves out the hyperfine field of that order, which would split it.", "The remaining notes are on the crystal's structure and ground state.", "r²SCAN+U can choose the wrong magnetic order, or give one to a crystal that really has none.", "A U can give moments to a compound with one d electron that really has none, as it does the metal SrVO₃, and VO₂, whose ions really pair."], "caution": "The crystal's structure or ground state is in some doubt; see the notes after the results.", "values": {"sites": {"Zn": {"Vzz_1e21_V_per_m2": -2.29, "asymmetry": 0.0, "Vzz_axis": "along c", "isotope": "67Zn", "quadrupole_coupling_size_MHz": 6.76, "highest_NQR_line_MHz": 2.03}, "Ti": {"Vzz_1e21_V_per_m2": -4.37, "asymmetry": 0.0, "isotope": "49Ti", "quadrupole_coupling_size_MHz": 26.1, "highest_NQR_line_MHz": 5.6}, "P": {"Vzz_1e21_V_per_m2": 1.08, "asymmetry": 0.54}, "O1": {"Vzz_1e21_V_per_m2": 9.63, "asymmetry": 0.03, "isotope": "17O", "quadrupole_coupling_size_MHz": 5.96, "highest_NQR_line_MHz": 1.79}, "O2": {"Vzz_1e21_V_per_m2": 9.67, "asymmetry": 0.64, "isotope": "17O", "quadrupole_coupling_size_MHz": 5.98, "highest_NQR_line_MHz": 1.68}}}, "structure": {"cell": {"a": 8.599, "c": 20.546}, "sites": [["Zn", "6b", 0, 0, 0], ["Ti", "12c", 0, 0, 0.144], ["P", "18e", 0.2959, 0, 0.25], ["O", "36f", 0.0079, 0.1982, 0.3107], ["O", "36f", 0.0167, 0.1826, 0.9246]], "relaxed_in": "r²SCAN+U (U = 1.4 eV on Ti)", "starting_structure": "a calculated one from the Materials Project"}, "ground_state": {"method": "r²SCAN+U", "program": "dft", "energy_above_hull_meV_per_atom": 17, "magnetic_order": "ferromagnetic", "kind_of_order_is_decided_in_this_method": false}, "notes_on_the_results": {"notes": ["The remaining notes are on the crystal's structure and ground state.", "The magnetic order is undecided, since the lowest states are too close to rank with confidence.", "The gap depends on the order: in r²SCAN+U and on the same k-points, another state, with opposed spins and no net moment, has a gap that is 0.05 eV wider.", "The electrons with a U may settle in several states, and this is the lowest that a search found in this cell."]}, "run_times": {"this_property": ["r²SCAN+U single point with electric field gradients (36 atoms, 98 k-points, spin-polarised): 29 s on 16 vCPUs (AMD EPYC)."]}}